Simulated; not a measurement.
{"formula": "MgMoO4", "space_group": "P2/c", "property": "band gap", "method": {"name": "HSE06, without phonons or spin–orbit coupling, but for the values that name the coupling", "program": "dft", "known_error": "In our tests on 25 oxides of early transition metals to which it gave 2 to 4 eV, HSE06 missed the measured gap, mostly an edge of absorption, by 0.4 eV on average, and was usually too wide."}, "notes": ["HSE06's band edges were sought on its k-mesh, at points where the ground state's bands lie at or near their edges, and where its own levels pointed to a narrower gap. So a place that symmetry doesn't fix is usually taken from those bands, and is only rough.", "Coordinates of k are in the reciprocal axes of the conventional cell.", "The remaining notes are on the crystal's structure and ground state.", "A crystal with this formula and space group has been made, but this one began from another, predicted structure, and needn't have the same arrangement of atoms."], "caution": "The crystal's structure or ground state is in some doubt; see the notes after the results.", "values": {"band_gap_eV": 3.72, "gap_type": "indirect", "valence_top_at": "Γ", "conduction_bottom_at": "near k = (0.17, 0.5, −0.17)", "least_direct_gap_eV": 3.94, "least_direct_gap_at": "near k = (0, 0.33, 0)", "band_gap_with_spin_orbit_eV": 3.71}, "measured": ["Measured on MgMoO4 (C2/m): band gap 4.97 eV (single crystal, optical absorption edge).", "Measured on MgMoO4 (C2/m): optical gap 4.97 eV (the energy at which the edge's Urbach tails converge, from 100 to 500 K, by optical absorption, on a single crystal)."], "structure": {"cell": {"a": 5.361, "b": 5.38, "c": 5.659, "beta": 116.25}, "sites": [["Mg", "2e", 0, 0.1309, 0.25], ["Mo", "2f", 0.5, 0.6436, 0.25], ["O", "4g", 0.2179, 0.1406, 0.662], ["O", "4g", 0.3149, 0.3844, 0.3526]], "relaxed_in": "r²SCAN", "starting_structure": "a calculated one from the Alexandria database"}, "ground_state": {"method": "r²SCAN", "program": "dft", "energy_above_hull_meV_per_atom": 62, "band_gap_eV": 2.75, "magnetic_order": "none"}, "notes_on_the_results": {"notes": ["The gap with spin–orbit coupling is HSE06's, less the 0.01 eV that the coupling takes from the gap in r²SCAN on this structure.", "The remaining notes are on the crystal's structure and ground state.", "The crystal lies 62 meV per atom above another structure of this formula, a measured one (COD 2300504) in space group C2/m."]}, "run_times": {"this_property": ["HSE06 single point with band energies (12 atoms, 72 k-points, bands at 7 k-points): 24 s on 16 vCPUs (AMD EPYC).", "r²SCAN+SOC single point with band energies (12 atoms, 72 k-points, with a search for the band edges over many further k-points): 10 s on 16 vCPUs (AMD EPYC).", "Together these used 9.1 vCPU-minutes.", "Of these, the runs added for a study of the band edges with spin–orbit coupling (methods run: r²SCAN+SOC) used 2.7 vCPU-minutes.", "A calculation may also rest on runs that weren't added for it."]}}